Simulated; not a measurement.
{"formula": "SrAl4O7", "space_group": "Pmn2_1", "property": "piezoelectric response", "method": {"name": "r²SCAN, from the Berry phases and stresses of strained cells, the Born charges and the vibrations at Γ, at 0 K", "program": "dft", "known_error": "In our tests of r²SCAN on three crystals like wurtzite, d₃₃ was 2 to 20% from the measured one, and a soft crystal's coefficients, or those whose electrons' and atoms' parts largely cancel, can be much further off."}, "notes": ["The coefficients are the independent ones of one domain, in Voigt's notation, with x along a and y in the plane of a and b. e is for a held strain, and d for a free crystal. Both change sign in the inverted crystal.", "The remaining notes are on the crystal's structure and ground state.", "The gap in r²SCAN is typically 20 to 30% too narrow, by our tests."], "structure": {"cell": {"a": 12.759, "b": 5.13, "c": 4.879}, "sites": [["Sr", "2a", 0, 0.1382, 0], ["Al", "4b", 0.1186, 0.6739, 0.4429], ["Al", "4b", 0.249, 0.1751, 0.4315], ["O", "2a", 0, 0.794, 0.327], ["O", "4b", 0.1312, 0.7431, 0.7907], ["O", "4b", 0.1349, 0.3459, 0.3608], ["O", "4b", 0.2235, 0.8589, 0.2882]], "relaxed_in": "r²SCAN", "starting_structure": "a calculated one from the Alexandria database"}, "values": {"largest_longitudinal_e_C_per_m2": 1.83, "largest_longitudinal_d_pC_per_N": 17.9, "largest_shear_d_pC_per_N": 26.1, "size_of_hydrostatic_d_pC_per_N": 15.1, "largest_longitudinal_g_mV_m_per_N": 137, "largest_thickness_coupling_k2_percent": 24.9, "largest_shear_thickness_coupling_k2_percent": 14.0, "largest_clamped_film_e31f_C_per_m2": 0.37, "largest_harvesting_figure_GPa": 1.4, "e_C_per_m2": {"e15": 0.24, "e24": 0.72, "e31": 0.04, "e32": -0.04, "e33": 1.83}, "d_pC_per_N": {"d15": 6.6, "d24": 26.1, "d31": -1.2, "d32": -1.7, "d33": 17.9}, "elastic_constants_GPa": {"C11": 115, "C12": 19.3, "C13": 11.7, "C22": 96.9, "C23": 8.3, "C33": 104, "C44": 27.4, "C55": 36.4, "C66": 24.2}}, "ground_state": {"method": "r²SCAN", "program": "dft", "energy_above_hull_meV_per_atom": 81, "magnetic_order": "none"}, "notes_on_the_results": {"notes": ["The longitudinal e is largest in size along c, at +1.83 C/m². Of that, −0.22 comes from the electrons with the atoms held, and +2.05 from the atoms' shifts.", "A plate's most nearly longitudinal thickness vibration has a coupling k² of up to 24.9%, with the plate's normal along c. Along it, the static permittivity with the cell held is 11.0, and the stiffness against stretching is 104 GPa. A shear thickness vibration's k² is up to 14.0%, with the normal along b. Its motion is along (x, y, z) = (0.00, 0.00, 1.00), with an e of 0.72 C/m² in size and a stiffness at zero field of 27.4 GPa. The static permittivity along that normal is 13.0.", "In a film that its substrate holds in the plane, the transverse coefficient e₃₁,f, which is the charge on its faces for a stretch in the plane, is up to 0.37 C/m² in size, with the film's normal along (x, y, z) = (0.85, 0.00, 0.52). With that normal, e₃₁,f is +0.37 C/m² for a stretch along (x, y, z) = (−0.52, 0.00, 0.85), against −0.05 for one across that. Of the +0.37, −0.17 comes from the electrons with the atoms held, and +0.54 from the atoms' shifts, to which the vibration at 110 cm⁻¹ (64% Sr, 21% O and 14% Al, by kinetic energy) gives +0.29. The harvesting figure e₃₁,f²/ε is up to 1.4 GPa, with the normal along (x, y, z) = (0.87, 0.00, 0.50), where the film's relative permittivity is 10.9.", "In size, the largest longitudinal d is 17.9 pC/N, along c. The largest voltage coefficient g of a plate with electrodes on its faces, which is d over the free crystal's permittivity, both along its normal, is 137 mV m/N, along c. The largest shear coefficient of any cut is 26.1 pC/N in size, with the field along b, and the shear in a plane that contains the field. The hydrostatic coefficient, which is the polarisation that an equal pressure on all sides gives, is 15.1 pC/N in size. For a field along the polar axis, in whichever sense gives the larger result, the least of the three principal strain coefficients is −1.7 pC/N.", "The remaining notes are on the crystal's structure and ground state.", "Another structure of this formula, a measured one (COD 9007445) in space group C2/c, lies 68 meV per atom below the crystal."]}, "run_times": {"this_property": ["r²SCAN DFPT Γ-point phonons, permittivity and Born charges with their ground state (24 atoms, 32 k-points, further k-points of its own for the field's response): 53 s on 16 vCPUs (AMD EPYC).", "r²SCAN single point with Berry-phase polarisation, 7 runs (24 atoms, 50 k-points): 27 to 36 s each on 4 vCPUs (AMD EPYC), summing to 3.5 min.", "Together these used 28 vCPU-minutes."]}}